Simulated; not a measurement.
{"formula": "Sc3BC3", "space_group": "Cmcm", "property": "electric field gradients and quadrupole couplings", "method": {"name": "r²SCAN", "program": "dft", "known_error": "In our tests on 74 crystals, 83 quadrupole couplings of various elements lay typically 10% from the measured ones, and within 25% four times in five, though small ones can be far off."}, "notes": ["The gradients are for atoms at rest. Vzz is the tensor's principal value of largest size. A coupling is the size of eQVzz/h, for the isotope's tabulated quadrupole moment Q (Stone, IAEA, INDC(NDS)-0833, 2021). A site's number counts its element's sites in the structure's order."], "structure": {"cell": {"a": 4.735, "b": 4.746, "c": 15.333}, "sites": [["Sc", "4c", 0, 0.0649, 0.25], ["Sc", "8f", 0, 0.4398, 0.6086], ["B", "4a", 0, 0, 0], ["C", "4c", 0, 0.5673, 0.25], ["C", "8f", 0, 0.0673, 0.0921]], "relaxed_in": "r²SCAN", "starting_structure": "a calculated one from the Open Quantum Materials Database"}, "values": {"sites": {"Sc1": {"Vzz_1e21_V_per_m2": 2.86, "asymmetry": 0.1, "isotope": "45Sc", "quadrupole_coupling_size_MHz": 15.2, "highest_NQR_line_MHz": 3.26}, "Sc2": {"Vzz_1e21_V_per_m2": 3.77, "asymmetry": 0.06, "isotope": "45Sc", "quadrupole_coupling_size_MHz": 20.1, "highest_NQR_line_MHz": 4.3}, "B": {"Vzz_1e21_V_per_m2": -3.3, "asymmetry": 0.03, "Vzz_axis": "towards a neighbouring C", "isotope": "11B", "quadrupole_coupling_size_MHz": 3.24, "highest_NQR_line_MHz": 1.62}, "C1": {"Vzz_1e21_V_per_m2": -1.18, "asymmetry": 0.08}, "C2": {"Vzz_1e21_V_per_m2": -1.28, "asymmetry": 0.43}}}, "ground_state": {"method": "r²SCAN", "program": "dft", "energy_above_hull_meV_per_atom": 0, "magnetic_order": "none"}, "notes_on_the_results": {"notes": ["Among the atoms of B, Vzz lies along 2 different directions.", "By Löwdin's projections, B's p orbital along the axis of Vzz holds 0.94 electrons, and the two across it 0.73 each on average. These counts move charge from anions to cations, so they compare only between sites with like neighbours, and to about 0.03 electron. In our tests such counts followed large changes of a gradient, but not always those of about 10%.", "At Sc1, Sc2, C1 and C2, a coarser mesh of k-points may change the gradient by up to a quarter, or by 0.04 × 10²¹ V/m² where it is small."]}, "run_times": {"this_property": ["r²SCAN single point with electric field gradients, 2 runs (14 atoms): 7 s (512 k-points) and 12 s (1,200 k-points) on 16 vCPUs (AMD EPYC).", "r²SCAN single point (14 atoms, 512 k-points): 9 s on 16 vCPUs (AMD EPYC).", "Together these used 7.5 vCPU-minutes."]}}